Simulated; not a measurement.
{"formula": "Ca2Ir4SnGe3", "space_group": "P-4m2", "property": "plasma frequency and Fermi velocity", "method": {"name": "r²SCAN", "program": "The DFT code and BoltzTraP2 26.3.1", "known_error": "In our tests on 28 metals, its plasma frequencies missed the measured ones by 13% in the median and were mostly too high, most of all in the magnets Fe and FeSn, at 1.7 and 2.6 times the measured."}, "notes": ["BoltzTraP2 interpolated the bands from 702 irreducible k-points. The sums over the Fermi surface are at 300 K, without spin–orbit coupling. The plasma frequency is Drude's, unscreened. All electrons are taken to have one mean free path λ, which isn't calculated. Correlations that make electrons heavier are left out."], "values": {"plasma_frequency_eV": 3.7, "rms_fermi_velocity_1e5_m_per_s": 5.01, "resistivity_times_mean_free_path_1e-16_ohm_m2": 19.2, "lowest_plasma_frequency_eV": 2.13, "highest_plasma_frequency_eV": 4.27, "resistivity_times_mean_free_path_along_best_axis_1e-16_ohm_m2": 14.6, "resistivity_times_mean_free_path_along_worst_axis_1e-16_ohm_m2": 50.6}, "structure": {"cell": {"a": 4.227, "c": 10.482}, "sites": [["Ca", "2g", 0, 0.5, 0.2386], ["Ir", "1a", 0, 0, 0], ["Ir", "1b", 0.5, 0.5, 0], ["Ir", "2g", 0, 0.5, 0.6417], ["Sn", "1c", 0.5, 0.5, 0.5], ["Ge", "1d", 0, 0, 0.5], ["Ge", "2g", 0, 0.5, 0.8756]], "relaxed_in": "r²SCAN", "starting_structure": "a calculated one from the Alexandria database"}, "ground_state": {"method": "r²SCAN", "program": "dft", "energy_above_hull_meV_per_atom": 47, "magnetic_order": "none"}, "notes_on_the_results": {"notes": ["The plasma frequency is 4.27 eV in the ab plane and 2.13 along c, with a root mean square of 3.70. On their own k-mesh, these sums have 0.39 states per eV and atom at the Fermi level.", "The resistivity times λ is 14.6 × 10⁻¹⁶ Ω m² in the ab plane and 50.6 along c, with a harmonic mean of 19.2."]}, "run_times": {"this_property": ["r²SCAN single point with band energies (10 atoms, 256 k-points, bands at 50 k-points): 32 s on 4 vCPUs (AMD EPYC).", "r²SCAN single point with band energies, 6 runs (10 atoms, 256 k-points): from 14 s (bands at 126 k-points) to 32 s (bands at 320 k-points) on 16 vCPUs (AMD EPYC), summing to 2.5 min.", "BoltzTraP2, band interpolation and Boltzmann transport, 4 runs (10 atoms, 9 bands): from 4 s (50 irreducible k-points) to 7 s (702 irreducible k-points) on 4 vCPUs (AMD EPYC), summing to 20 s.", "Together these used 44 vCPU-minutes."]}}